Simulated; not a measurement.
{"formula": "FeNi4Cu", "space_group": "Pmmm", "property": "optical response and colour of a metal", "method": {"name": "r²SCAN", "program": "dft", "known_error": "In our tests on 21 metals, its reflectance near 633 nm missed the measured one by 4 percentage points in the median, but by 19 to 28 in copper, TiN and AuAl₂, and in an earlier test by 38 in VN."}, "notes": ["The spectrum is that of independent particles, without local fields or spin–orbit coupling. The free electrons' damping isn't calculated, but taken as 0.1 eV. The transitions between bands are smeared by 0.1 eV, and their lifetimes, which would smooth peaks and dips, are left out.", "A reflectance is a flat surface's at normal incidence, and the colour is that of its mirror reflection in daylight. They and ε are means over polarisations. The film is free-standing and has that mean ε, and the sunlight is AM1.5G. The sphere is far smaller than the wavelength, and a value for a range is a mean over photon energy.", "These are the figures of the magnetic order that is given, and can change much with that order. The plasma energy and colour can be far off if the moments are false.", "The lowest plasmon is taken as the first energy at which ε₁ rises through zero with an ε₂ under 2, or under 5 if that zero is sharp. The strongest peak of energy loss can lie far higher. Over 8 eV ε₁ often grazes zero, so the plasmon can be many eV wide, and another zero could have counted. Its energy hasn't been tested against measurement.", "The remaining notes are on the crystal's structure and ground state.", "r²SCAN puts the magnetic metals Cr, Fe and Co too low in energy beside many of their compounds, so one that has been made can seem unstable, most of all where that element is among its competing phases.", "r²SCAN can give a metal moments that are too large, or that the real one lacks, and can choose the wrong order."], "caution": "The crystal's structure or ground state is in some doubt; see the notes after the results.", "structure": {"cell": {"a": 2.492, "b": 3.5, "c": 7.482}, "sites": [["Fe", "1a", 0, 0, 0], ["Ni", "2q", 0, 0, 0.3325], ["Ni", "2t", 0.5, 0.5, 0.1679], ["Cu", "1h", 0.5, 0.5, 0.5]], "relaxed_in": "r²SCAN", "starting_structure": "a calculated one from the Alexandria database"}, "values": {"unscreened_plasma_energy_of_free_electrons_eV": 6.17, "least_unscreened_plasma_energy_over_polarisations_eV": 5.76, "polarisation_of_plasmon_and_onset": "along a", "lowest_plasmon_eV": 11.41, "interband_onset_eV": null, "reflectance_percent": {"450 nm": 63, "550 nm": 66, "633 nm": 66, "650 nm": 66}, "permittivity_at_633_nm": {"ε1": -10, "ε2": 25}, "interband_ε2": {"0.5 eV": 53, "0.75 eV": 34, "1 eV": 31, "1.25 eV": 32, "1.5 eV": 30, "2 eV": 24, "3 eV": 12, "5 eV": 5.2}, "plasmonic_quality_−ε1/ε2_at_633_nm": 0.4, "colour_CIELAB": {"L*": 85, "a*": -1, "b*": 3, "C*": 3}, "sunlight_absorbed_by_an_opaque_piece_percent": 31, "daylight_through_a_10_nm_film_percent": 19, "width_of_hyperbolic_range_eV": 0.0, "absorption_of_a_small_sphere_in_water_um2_per_um3": {"400 to 700 nm": 14, "700 to 1350 nm": 4.1}, "mean_interband_ε2_from_800_to_2500_nm": 34}, "ground_state": {"method": "r²SCAN", "program": "dft", "energy_above_hull_meV_per_atom": 87, "magnetic_order": "ferromagnetic", "kind_of_order_is_decided_in_this_method": false}, "notes_on_the_results": {"notes": ["The free electrons' plasma energy is 6.17 eV (6.8 along a, 5.9 along b and 5.8 along c). The plasmon is given for light polarised along a, where the crystal conducts best. That polarisation's ε₁ first rises through zero at 10.27 eV, but with an ε₂ of 2.1 that is too damped to count as a plasmon. With such a loss a zero counts only if its width is under a fifth of its energy, and this one's width is 5.47 eV. The lowest zero that is sharp, or has little loss, is the plasmon at 11.41 eV.", "For light polarised along a, the ε₂ of the transitions between bands is already over 1 at 0.3 eV, the lowest energy that is looked at, so no onset is given. A clear window, in which it stays under 1 just above the plasmon, is looked for only where the plasmon lies under 5 eV.", "At 633 nm, depending on the polarisation, it reflects 68% along a, 65% along b and 65% along c, a contrast of 3 points.", "The absorption of a small sphere of it in water has no strong, clear peak between 0.5 and 5 eV, but rises to 91 μm² per μm³ by 5 eV. The sphere's plasmon needs ε₁ near −3.5 and a small ε₂.", "The remaining notes are on the crystal's structure and ground state.", "The magnetic order is undecided, since the lowest states are too close to rank with confidence."]}, "run_times": {"this_property": ["r²SCAN single point with independent-particle optics (6 atoms, 1,408 k-points, 704-point k-mesh for the optics, 108 bands, k·p interpolation between the k-points, spin-polarised): 6.6 min on 4 vCPUs (Intel Xeon)."]}}